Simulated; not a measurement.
{"formula": "VPt6Ag", "space_group": "P4/mmm", "property": "relaxed structure and formation energy", "method": {"name": "r²SCAN", "program": "our DFT code", "known_error": "On magnetic metals in our tests, it missed measured formation enthalpies by 0.08 eV per atom and volumes by 2% on average. Its competing phases and elements may have used any of our builds. Put on one zero, their energies agreed within 0.13 meV per atom in nine of ten, but about one magnetic run in fifty ended in another state."}, "notes": ["A learned potential took the relaxation's first steps, and DFT finished it. No distortion of lower symmetry was looked for, except any that an order of spins or orbitals brings, so the crystal may be unstable against one.", "The values with spin–orbit coupling rest on a further run, with no atom moved and the spins started along c. All the others leave it out. In our tests on six compounds, our DFT code and VASP differed by 0.01 eV per atom on average in the coupling's effect on the formation energy.", "The hull is built from a list of measured and predicted phases of these elements, in the same method. Most of those were relaxed by a learned potential and then loosely by DFT, which in a few left the potential's cell as it was.", "In our tests the cohesive energies of 22 transition metals missed by 0.4 eV per atom on average, and a compound carries its elements' errors in proportion.", "The states at the Fermi level are averaged over about 0.1 eV.", "A label such as Pt1 counts that element's sites, in the structure's order.", "The formation energy is relative to bcc V, fcc Pt and fcc Ag.", "Our list of phases has no other structure of this formula, so none was compared.", "r²SCAN can give a metal moments that are too large, or that the real one lacks, and can choose the wrong order."], "values": {"formation_energy_eV_per_atom": -0.303, "energy_above_hull_meV_per_atom": 9, "cohesive_energy_eV_per_atom": 5.51, "band_gap_eV": 0.0, "states_at_fermi_level_per_eV_per_atom": 1.05, "unenhanced_sommerfeld_coefficient_mJ_per_K2_per_mol_of_atoms": 2.46, "density_g_per_cm3": 18.25, "volume_Å3_per_atom": 15.12, "magnetic_order": "antiferromagnetic", "kind_of_order_is_decided_in_this_method": true, "net_moment_μB_per_formula_unit": 0.0, "formation_energy_with_spin_orbit_eV_per_atom": -0.284, "band_gap_with_spin_orbit_eV": 0.0, "states_at_fermi_level_with_spin_orbit_per_eV_per_atom": 1.04, "dimensions_of_bonding": 3, "is_polar": false, "nearest_neighbours_Å": {"Pt–Pt": 2.71, "V–Pt": 2.71, "Pt–Ag": 2.78}, "neighbours": {"V": "12 Pt (8 at 2.71 and 4 at 2.78 Å) [cuboctahedron]", "Pt1": "8 Pt at 2.71 Å and 4 V at 2.78 Å [cuboctahedron]", "Pt2": "4 Ag at 2.78 Å and 8 Pt at 2.84 Å [cuboctahedron]", "Pt3": "2 V at 2.71 Å, 8 Pt (2 at 2.71, 4 at 2.78 and 2 at 2.84 Å) and 2 Ag at 2.84 Å [cuboctahedron]", "Ag": "12 Pt (4 at 2.78 and 8 at 2.84 Å) [cuboctahedron]"}, "shortest_distances_of_other_pairs_Å": {"V–Ag": 3.92, "V–V": 3.93, "Ag–Ag": 3.93}, "lowest_mixture_of_other_formulas": [{"formula": "VPt5", "space_group": "Cmmm", "share_of_atoms": 0.75, "formation_energy_eV_per_atom": -0.39, "structure_is_from": "Alexandria"}, {"formula": "PtAg", "space_group": "R-3m", "share_of_atoms": 0.25, "formation_energy_eV_per_atom": -0.082, "structure_is_from": "the Materials Project"}], "energy_above_that_mixture_meV_per_atom": 9}, "structure": {"cell": {"a": 3.928, "c": 7.841}, "sites": [["V", "1a", 0, 0, 0], ["Pt", "1c", 0.5, 0.5, 0], ["Pt", "1d", 0.5, 0.5, 0.5], ["Pt", "4i", 0, 0.5, 0.2382], ["Ag", "1b", 0, 0, 0.5]], "relaxed_in": "r²SCAN", "before_relaxation": {"source": "a calculated one from the Alexandria database", "space_group": "P4/mmm", "cell": {"a": 3.964, "c": 7.875}, "sites": [["V", "1a", 0, 0, 0], ["Pt", "1c", 0.5, 0.5, 0], ["Pt", "1d", 0.5, 0.5, 0.5], ["Pt", "4i", 0, 0.5, 0.2365], ["Ag", "1b", 0, 0, 0.5]]}}, "run_times": {"relaxation_and_ground_state": ["The learned potential PET-OMat, first guess at the structure, which DFT may not use (8 atoms): 9 s on 4 vCPUs (AMD EPYC).", "Our DFT code, r²SCAN single point, 11 runs: from 10 s (8 atoms, 64 k-points, spin-polarised) to 32 s (8 atoms, 800 k-points, spin-polarised) on 4 vCPUs (AMD EPYC), summing to 4.0 min.", "Our DFT code, r²SCAN single point, 3 runs (16 atoms, spin-polarised): from 18 s (250 k-points, light settings) to 24 s (400 k-points) on 16 vCPUs (AMD EPYC), summing to 60 s.", "Our DFT code, r²SCAN relaxation, 3 runs (8 atoms, spin-polarised, 4 steps): from 9 s (294 k-points) to 18 s (810 k-points) on 16 vCPUs (AMD EPYC), summing to 43 s.", "Our DFT code, r²SCAN single point with band energies (16 atoms, 400 k-points, bands at 99 k-points, spin-polarised): 33 s on 16 vCPUs (AMD EPYC).", "Our DFT code, r²SCAN single point with density of states (16 atoms, 72 k-points, 576-point k-mesh for the density of states, spin-polarised): 17 s on 16 vCPUs (AMD EPYC).", "Our DFT code, r²SCAN+SOC single point with density of states (16 atoms, 72 k-points, 576-point k-mesh for the density of states): 69 s on 16 vCPUs (AMD EPYC).", "Together these used 76 vCPU-minutes."]}}